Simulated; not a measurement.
{"film": "amorphous Ga–Zn oxide (Ga:Zn = 2:1)", "defect": "one added H", "series": "Added H atoms in amorphous Ga–Zn oxide (Ga:Zn = 2:1), from site to site", "method": "Plane-wave PAW DFT in our DFT code, at the one k-point (¼, ¼, ¼) and at the film's own fixed lattice. r²SCAN found the structures, with the middle of a smooth cutoff at 330 eV in the searches and then at 540 eV. HSE06, DD-PBE0 and HISS are single points at those structures, at 510 eV. DD-PBE0 has 1/ε∞ = 0.313 of exact exchange, by the film's calculated ε∞, and HISS is a double range-separated hybrid. An even number of electrons was relaxed without spin, and then tested for a lower magnetic state in r²SCAN, but in the hybrids only at saddles with a narrow gap. \"HSE06, relaxed\" is no single point, but has each structure converged again in HSE06. At each charge DFT relaxed starting structures about the site, and for a full shell that stayed there a learned potential proposed more. The lowest form at the site was taken, which needn't be the lowest in the cell. Where hops were searched, it then settled, step by step, into any lower minimum that it reaches with its electrons kept, either over less than 0.2 eV or, if that minimum is no hop away, by a way no higher than its lowest hop. Values are for the settled form unless they say otherwise. H was searched throughout one sphere, of radius 3.5 Å about an O, so its forms lie at different places. At +1 it's a hydroxyl. At −1 it was searched as H⁻ on metal, and separately as a hydroxyl beside two electrons that metals trap within 4.2 Å of the H, and a level takes the lower of those in each method unless it says otherwise. That second search mostly began by drawing two metals together as the O between them made way. It had no learned potential, hops or settling, so how fast its form arises is unknown, and charge 0 wasn't started from it. A formation energy has the Fermi level at the conduction edge, counts O from ½O₂ and H from ½H₂ at rest, and has Kumagai and Oba's correction for a charge's images. A level (q/q′) is the Fermi level at which those charges tie. Levels are counted from the same method's conduction edge in the perfect cell, with its atoms at rest, so a negative one is in the gap and a positive one in the band. That edge is at Γ, from a 2×2×2 mesh. Electrons that spread over more than a quarter of the atoms are the band's, and give no value. Atoms' shares and charges, lengths and harmonic wavenumbers are r²SCAN's. A free energy adds the ideal gas and three modes for each atom that comes or goes, and no other change in the film's vibrations or edges. To see whether the glass itself had relaxed, each full shell's form was undone, with any missing O put back in the best of up to 25 holes. A form one hop away wasn't, and may include such a gain. It's the end of one of the lowest few hops, and others may end lower. In, Ga and Zn count as bonded to O within 2.65, 2.35 and 2.5 Å, and to H within 2.45, 2.2 and 2.25. A bond to O is broken or made if it passes that by 0.15 Å on both sides. Coordinates are in Å from the O, the vacant site, the H or the middle of two H.", "film's_making": "The film is modelled by 8 cubic, periodic and stoichiometric cells of 168 atoms, with no surface and no hydrogen of their own. A learned potential cooled each from a melt, at 10 K/ps from 1,900 to 700 K, at no pressure. r²SCAN relaxed the cells to zero pressure, though a cube keeps a shear stress of about 1 GPa, and aged them: it put a vacancy (neutral, and +2) or a proton at each O, or a hydride beside each metal atom, relaxed, undid that and relaxed again, and kept any form that was over 0.04 eV lower with no O–O or metal–metal bond. A wider search can still find lower ones. A sputtered or ALD film isn't made so, and its structure may differ.", "known_errors": "At 34 sites r²SCAN's search was repeated with twice the effort and another seed. Of their 60 forms, 49 kept their energy within 0.05 eV. Seven came out lower, by up to 0.4 eV (about 30% of r²SCAN's gap), and four higher, by up to 0.75. Forms in five compositions were relaxed again in cells eight times as large, in r²SCAN at the lower cutoff and with no new search. Some bare vacancies then gave their electrons to the band, and fell by 0.4 to 1.5 eV (30% of r²SCAN's gap or more), so the small cell can hold forms that a film wouldn't. They were all three neutral ones whose filled level lay within 0.3 eV of the conduction edge, three of 13 from there to 0.7, and seven of nine at +1 within 0.6, but none of 13 deeper forms. With electrons kept at the defect, 39 levels moved by 0.05 eV (root mean square; 4% of that gap), and 81 formation energies by 0.06, but 20 others, in which more than five atoms move over 0.5 Å, by 0.18 (15%). At the same structures, 16 r²SCAN levels differed in VASP by 0.04 eV, and 40 formation energies by 0.07 (root mean squares; 3 and 5% of the gap). From each method's conduction edge, 29 levels lay on average 0.57 eV higher in r²SCAN than in the RPA with G₀W₀'s edge, and 0.40 higher in HSE06 (19 and 14% of G₀W₀'s gap). DD-PBE0's and HISS's differed from the RPA's by 2 and 5% of it (root mean squares), though their gaps are 17% wider. Those tests were made before the hydroxyl was searched at −1. With about twice the starts its energy stayed within 0.05 eV at 17 of 24 sites, fell at six, by up to 0.3 eV (about 25% of r²SCAN's gap), and rose at one, by 0.4. A site then also starts from the whole cell's other minima, which lowered about one in eight, by a median of 0.3 eV and up to 1.2. Others may be missed by as much. In cells eight times as large, 20 forms with two electrons trapped beside one H were relaxed again too. Five of the nine whose filled level lay over r²SCAN's conduction edge or within 0.3 eV of it gave them to the band, but none of 11 deeper ones. With their electrons kept, their levels moved by 0.05 eV (root mean square; 3% of r²SCAN's gap). With the hydroxyl, 13 r²SCAN levels differed in VASP by 0.02 eV (2% of the gap), and 11 lay on average 0.57 eV over the RPA's, HSE06's 0.36 over, DD-PBE0's 0.04 under and HISS's 0.06 over (19, 12, 1 and 2% of G₀W₀'s gap). The correction for images puts its whole charge at the H, which by a model of two point charges lowers its level by about 0.02 eV.", "lab_check": "We found no measured thermodynamic level or formation energy of this defect in an amorphous film, so those and their trends with composition are unchecked. r²SCAN and HSE06 make H a shallow donor in crystalline ZnO, In₂O₃ and β-Ga₂O₃, as H or muonium is observed to be, while DD-PBE0 and HISS put its (+1/−1) level 0.3 eV under β-Ga₂O₃'s conduction edge. In dense amorphous InGaZnO₄ each method makes the lowest H⁺ stabler than the lowest H⁻ up to the conduction edge, in all eight cells, and in HSE06 no neutral atom was stable at any of 58 sites, as measured carriers and muons imply. A hydroxyl beside two trapped electrons, which was searched after that check, is stabler than the cell's lowest H⁺ at the edge in one of them in DD-PBE0 and HISS, and in none in r²SCAN or HSE06. With no bar set, H⁻'s filled level there (at the 50 or so sites where it stood out from the valence band) was on average 27% shallower in HSE06 than a measured state that grows with H but may be OH's, and 3 to 6% deeper in HISS and DD-PBE0. Five of hydrogen's harmonic wavenumbers in crystalline ZnO and In₂O₃ were 5.3% from measured ones in r²SCAN (root mean square, with the stretches' anharmonicity taken out), which just misses our bar of 5%. HSE06's gap of amorphous InGaZnO₄ is 21% under measured ones, and DD-PBE0's and HISS's are 8 to 9% over.", "cell": {"atoms": "Ga48 Zn24 O96", "side_Å": 12.84, "film's_density_g/cm³": 5.08}, "site": "cell 6, site 79, an O that was chosen at random, apart from its cell's others", "cell's_gap_eV": {"r²SCAN": 2.04, "HSE06": 3.28, "DD-PBE0": 4.63, "HISS": 4.24, "HSE06, relaxed": 3.31}, "calculated_static_permittivity_in_the_correction": 10.4, "charges": [{"charge": "+1", "starting_structures": "59, of which 16 went to another place or bonding", "hydrogen_is": "a hydroxyl", "hydrogen": [{"nearest_O_Å": 0.974, "next_O_Å": 2.15, "between_those_O_Å": 3.02, "nearest_O's_metals": "Ga at 1.94 Å (4 O), Zn at 2.11 Å (4 O), Zn at 2.14 Å (4 O)", "Bader_charge_e": 0.61}], "from_the_chosen_site_Å": 2.26, "film's_change": {"furthest_move": "Zn by 0.23 Å"}, "atoms_within_3.5_Å_xyz": "H 0.00 0.00 0.00; O -0.74 -0.33 -0.55; O 0.82 1.59 1.19; Ga -0.50 -2.23 -0.82; Zn -2.32 0.31 0.76; Zn -0.85 0.71 -2.38; O 2.49 -1.05 0.38; Ga 2.52 0.75 0.86; O -1.42 0.00 2.50; O 0.39 -2.89 0.56; Ga -0.09 1.20 2.90; O -2.21 2.26 0.71", "H's_wavenumbers_cm⁻¹": [3608, 882, 827], "formation_energy_eV": {"r²SCAN": 0.03, "HSE06": 0.32, "DD-PBE0": 0.86, "HISS": 0.69, "HSE06, relaxed": 0.34}, "of_which_the_images'_correction_in_r²SCAN_eV": 0.16, "to_add_for_a_free_energy_eV": {"for its H, against 0.05 bar of H₂": {"100 °C": 0.45}}}, {"charge": "0", "searched_without": "any start from the hydroxyl beside trapped electrons, which with one electron may be a form too, and the lowest", "starting_structures": "2, of which 1 trapped their charge elsewhere in the film and 1 gave electrons to the conduction band", "no_form": "r²SCAN found none here, and the hybrids weren't tried."}, {"charge": "−1", "searched_as": "H⁻ on metal", "starting_structures": "45, of which 7 went to another place or bonding and 2 gave electrons to the conduction band", "hydrogen_is": "H on metal", "hydrogen": [{"nearest_O_Å": 2.489, "its_metals": "Ga at 1.58 Å (3 O), Zn at 2.10 Å (4 O)", "Bader_charge_e": -0.42}], "from_the_chosen_site_Å": 3.07, "film's_change": {"furthest_move": "O by 1.04 Å", "move_over_0.5_Å": "1 O and 1 Ga", "bonds_broken": "1 Ga–O"}, "atoms_within_3.5_Å_xyz": "H 0.00 0.00 0.00; Ga 0.55 1.10 -1.00; Zn 0.47 0.15 2.04; O -0.16 2.00 1.48; O 0.92 -0.02 -2.43; O 1.60 -2.26 -0.15; O -1.39 -0.32 2.40; Zn 0.84 -1.92 -1.88; O 2.18 1.76 -0.48; O -0.72 2.55 -1.12; Ga -1.68 2.30 0.51; O -1.07 -2.00 -2.11; O -2.96 1.06 0.08; O 1.48 -1.43 2.52; O -1.52 -2.83 0.92; Zn 3.22 0.80 1.00", "H's_wavenumbers_cm⁻¹": [1805, 910, 560], "highest_filled_Kohn–Sham_level_with_over_8%_on_H,_where_near_or_over_the_valence_edge_eV": {"DD-PBE0": -4.36, "HISS": -3.96}, "formation_energy_eV": {"r²SCAN": 0.84, "HSE06": 0.65, "DD-PBE0": 0.1, "HISS": 0.29, "HSE06, relaxed": 0.63}, "of_which_the_images'_correction_in_r²SCAN_eV": 0.15, "to_add_for_a_free_energy_eV": {"for its H, against 0.05 bar of H₂": {"100 °C": 0.32}}}, {"charge": "−1", "searched_as": "a hydroxyl beside two trapped electrons", "starting_structures": "87, of which 8 gave electrons to the conduction band, 14 went to another place or bonding and 2 trapped their charge elsewhere in the film", "hydrogen_is": "a hydroxyl", "hydrogen": [{"nearest_O_Å": 0.976, "next_O_Å": 2.01, "between_those_O_Å": 2.96, "nearest_O's_metals": "Ga at 2.00 Å (5 O), Ga at 2.14 Å (5 O), Zn at 2.15 Å (4 O)", "Bader_charge_e": 0.6}], "trapped_electrons": {"of_the_highest_filled_level": "Ga with 3 O has 24% (and gains 0.74 e), Zn with 3 O has 22% (and gains 0.44 e)", "closest_of_those_metals": "Ga–Zn at 2.39 Å, against 3.41 in the perfect film"}, "from_the_chosen_site_Å": 3.1, "film's_change": {"furthest_move": "O by 3.67 Å", "move_over_0.5_Å": "3 O, 1 Zn and 1 Ga", "bonds_broken": "2 Ga–O and 2 Zn–O", "bonds_made": "2 Ga–O and 1 Zn–O"}, "atoms_within_3.5_Å_xyz": "H 0.00 0.00 0.00; O 0.45 0.73 0.47; O -0.38 -1.59 -1.17; O 1.86 0.13 -1.64; Ga 1.52 1.78 -0.84; Zn 1.56 -1.71 -1.14; Ga -0.74 2.41 1.04; Zn 1.05 0.39 2.51; O -2.27 1.45 0.69; Zn -1.24 -2.61 0.23; Ga -1.20 -0.80 -2.59; O -1.48 0.99 -2.37; O -0.76 -0.15 2.96; O 2.36 -1.93 0.61; O 0.12 3.11 -0.53; Ga -1.77 -1.61 2.33; O 0.54 2.34 2.36", "H's_wavenumbers_cm⁻¹": [3522, 972, 864], "trapped_electrons'_Kohn–Sham_level_eV": {"r²SCAN": -1.02, "HSE06": -1.77, "DD-PBE0": -2.94, "HISS": -2.36, "HSE06, relaxed": -1.81}, "formation_energy_eV": {"r²SCAN": 0.23, "HSE06": 0.06, "DD-PBE0": -0.41, "HISS": -0.11, "HSE06, relaxed": 0.04}, "of_which_the_images'_correction_in_r²SCAN_eV": 0.12, "to_add_for_a_free_energy_eV": {"for its H, against 0.05 bar of H₂": {"100 °C": 0.45}}, "relaxed_at_+1,_in_r²SCAN_at_the_lower_cutoff": {"over_the_form_given_at_+1_eV": 0.85, "film's_furthest_atom_from_its_first_place_Å": 3.7}}], "level_(+1/−1)_from_the_conduction_edge_eV": {"r²SCAN": 0.1, "HSE06": -0.13, "DD-PBE0": -0.63, "HISS": -0.4, "HSE06, relaxed": -0.15}, "that_level_with_each_form_at_−1_eV": {"searched as H⁻ on metal": {"r²SCAN": 0.41, "HSE06": 0.17, "DD-PBE0": -0.38, "HISS": -0.2, "HSE06, relaxed": 0.15}, "searched as a hydroxyl beside two trapped electrons": {"r²SCAN": 0.1, "HSE06": -0.13, "DD-PBE0": -0.63, "HISS": -0.4, "HSE06, relaxed": -0.15}}, "stable_charge_at_the_conduction_edge,_before_any_hop": {"r²SCAN": "+1", "HSE06": "−1", "DD-PBE0": "−1", "HISS": "−1", "HSE06, relaxed": "−1"}, "those_methods_agree_on_it": false, "notes": ["In the first form at −1, the film doesn't go back once the defect is undone, but in r²SCAN stays 0.66 eV over where it began.", "In the second form at −1, the film doesn't go back once the defect is undone, but in r²SCAN stays 2.17 eV over where it began."], "note_on_the_runs": "A run of rough relaxations has up to four, with the time of all and the steps of the longest.", "run_times": ["rough r²SCAN relaxations of a search, in our DFT code, 56 runs (168 to 169 atoms): 60 to 2,136 s each on 4 vCPUs (AMD EPYC, Intel Xeon).", "relaxations with a learned potential, and not DFT, 2 runs (169 atoms): 6 to 8 s each on one shared H100.", "r²SCAN relaxation and single point, in our DFT code, 6 runs (168 to 169 atoms): 172 to 611 s each on 8 vCPUs (AMD EPYC, Intel Xeon).", "single points in HSE06, DD-PBE0, HISS, with the search for lower states, in our DFT code, 4 runs (168 to 169 atoms): 41 to 45 s each on one H100.", "HSE06 relaxation and single point, in our DFT code, 4 runs (168 to 169 atoms): 24 to 25 s each on one H100.", "r²SCAN force constants by finite differences, in our DFT code, 3 runs (169 atoms): 469 to 688 s each on 8 vCPUs (Intel Xeon).", "the molecule H₂ in each method, in our DFT code (2 atoms): 56 s on one H200.", "single points in r²SCAN, HSE06, DD-PBE0, HISS, with the search for lower states, in our DFT code (168 atoms): 120 s on one H100.", "single points in HSE06, with the search for lower states, in our DFT code (168 atoms): 36 s on one H100."]}